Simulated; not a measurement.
{"formula": "Ag3Br2Cl", "space_group": "P3m1", "property": "electric field gradients and quadrupole couplings", "method": {"name": "r²SCAN+rVV10", "program": "dft", "known_error": "In our tests on 74 crystals, 83 quadrupole couplings of various elements lay typically 10% from the measured ones, and within 25% four times in five, though small ones can be far off."}, "notes": ["The gradients are for atoms at rest. Vzz is the tensor's principal value of largest size. A coupling is the size of eQVzz/h, for the isotope's tabulated quadrupole moment Q (Stone, IAEA, INDC(NDS)-0833, 2021). A site's number counts its element's sites in the structure's order.", "The remaining notes are on the crystal's structure and ground state.", "r²SCAN+rVV10 puts Cu's and Ag's filled d levels too high, so such a compound's gap is typically 1 to 2 eV too narrow, and can close."], "structure": {"cell": {"a": 4.319, "c": 10.555}, "sites": [["Ag", "1a", 0, 0, 0], ["Ag", "1b", "1/3", "2/3", 0.3479], ["Ag", "1c", "2/3", "1/3", 0.6556], ["Br", "1a", 0, 0, 0.7469], ["Br", "1b", "1/3", "2/3", 0.0925], ["Cl", "1c", "2/3", "1/3", 0.4125]], "relaxed_in": "r²SCAN+rVV10", "starting_structure": "a calculated one from the Alexandria database"}, "values": {"sites": {"Ag1": {"Vzz_1e21_V_per_m2": -0.22, "asymmetry": 0.0}, "Ag2": {"Vzz_1e21_V_per_m2": 1.36, "asymmetry": 0.0}, "Ag3": {"Vzz_1e21_V_per_m2": -0.95, "asymmetry": 0.0}, "Br1": {"Vzz_1e21_V_per_m2": 2.01, "asymmetry": 0.0, "isotope": "79Br", "quadrupole_coupling_size_MHz": 15.0, "highest_NQR_line_MHz": 7.5}, "Br2": {"Vzz_1e21_V_per_m2": 1.33, "asymmetry": 0.0, "isotope": "79Br", "quadrupole_coupling_size_MHz": 9.96, "highest_NQR_line_MHz": 4.98}, "Cl": {"Vzz_1e21_V_per_m2": -1.5, "asymmetry": 0.0, "Vzz_axis": "along c (towards a neighbouring Ag)", "isotope": "35Cl", "quadrupole_coupling_size_MHz": 2.97, "highest_NQR_line_MHz": 1.48}}}, "ground_state": {"method": "r²SCAN+rVV10", "program": "dft", "energy_above_hull_meV_per_atom": 84, "magnetic_order": "none"}, "notes_on_the_results": {"notes": ["By Löwdin's projections, Cl's p orbital along the axis of Vzz holds 1.88 electrons, and the two across it 1.87 each on average. These counts move charge from anions to cations, so they compare only between sites with like neighbours, and to about 0.03 electron. In our tests an imbalance of under 0.2 electron followed the gradient poorly."]}, "run_times": {"this_property": ["r²SCAN+rVV10 single point with electric field gradients (6 atoms, 243 k-points): 16 s on 4 vCPUs (Intel Xeon).", "r²SCAN+rVV10 single point (6 atoms, 243 k-points): 15 s on 4 vCPUs (Intel Xeon).", "Together these used 2.1 vCPU-minutes."]}}